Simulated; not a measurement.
{"formula": "MnVF4", "space_group": "Cmmm", "property": "phonon spectrum", "method": {"name": "harmonic phonons by finite displacements in r²SCAN+U", "program": "The DFT code for the forces and phonopy 4.13 for the dynamical matrices, with our own scripts for the force constants, their interpolation and the sums", "known_error": "In our tests of r²SCAN on magnetic insulators, mostly with a U, the highest optical frequency at Γ, without any longitudinal shift, was typically 1% from the measured one and at worst 35% (17 crystals), and the entropy, which lacks the spins' part, up to 22% too low (4). Those tests had phonopy's usual interpolation, and not this one, which hasn't been tested against measurement. It's least sure for the softest sound waves, which it can make too stiff or too soft, and so for the displacements, above all in layers, chains or molecules."}, "notes": ["The force constants are from frozen waves at 8 distinct wavevectors, on a superlattice that is at least 11 Å across.", "The LO–TO splitting is from Born charges and ε∞ found by perturbation theory with PBEsol+U, on the crystal as relaxed in PBEsol+U, with a U of 3.9 eV on Mn and 2.4 eV on V, so the longitudinal modes and the highest frequency are less sure than the rest.", "The optical frequencies at Γ are without the shift of the longitudinal modes.", "The sums over the modes are given whether or not the crystal survives to each temperature, and leave out anharmonicity, thermal expansion and the spins' part.", "The forces are those of its calculated ferrimagnetic order at 0 K.", "An instability between the calculated wavevectors could be missed, as could a weak one to a uniform strain.", "The Debye temperature is that of a Debye spectrum with the same mean frequency, and can lie far from the usual one, which rests on the sound waves.", "Wavevectors q are in the reciprocal axes of the conventional cell.", "The remaining notes are on the crystal's structure and ground state.", "In our tests on five chlorides and bromides, the gap in r²SCAN with a U was up to 1.5 eV too narrow. We have tested no fluoride, whose gap may be several eV too narrow.", "r²SCAN+U can choose the wrong magnetic order, or give one to a crystal that really has none."], "values": {"has_imaginary_modes": false, "highest_frequency_cm-1": 525, "optical_frequencies_at_gamma_cm-1": [53, 135, 177, 181, 209, 247, 265, 287, 319, 327, 386, 386, 400, 412, 486], "highest_longitudinal_frequency_at_gamma_cm-1": 524, "frequencies_at_zone_boundary_cm-1": {"q = (1, 0, 1/2)": [53, 100, 126, 168, 174, 178, 200, 220, 266, 281, 317, 347, 350, 354, 374, 394, 451, 461], "q = (1, 0, 0)": [64, 79, 82, 111, 129, 136, 165, 166, 248, 295, 320, 323, 326, 387, 401, 419, 451, 478], "q = (1/2, 1/2, 0)": [82, 95, 100, 109, 154, 158, 181, 202, 236, 264, 272, 308, 329, 386, 396, 400, 490, 518], "q = (0, 0, 1/2)": [98, 144, 145, 157, 164, 165, 186, 191, 269, 301, 309, 340, 347, 374, 379, 392, 460, 465], "q = (1/2, 1/2, 1/2)": [100, 119, 145, 148, 152, 171, 179, 191, 296, 304, 314, 340, 347, 352, 409, 415, 432, 448]}, "dispersion_cm-1": {"(ζ, 0, 0)": {"ζ = 0": [0, 0, 0, 53, 135, 177, 209, 212, 247, 276, 287, 319, 327, 386, 387, 400, 486, 512], "ζ = 1/4*": [19, 33, 66, 78, 133, 175, 202, 214, 247, 255, 295, 311, 335, 386, 391, 401, 488, 508], "ζ = 1/2*": [37, 60, 93, 126, 136, 164, 187, 189, 240, 247, 306, 310, 337, 387, 401, 402, 486, 496], "ζ = 3/4*": [55, 77, 116, 118, 120, 145, 162, 174, 248, 274, 311, 322, 331, 387, 401, 412, 465, 485], "ζ = 1": [64, 79, 82, 111, 129, 136, 165, 166, 248, 295, 320, 323, 326, 387, 401, 419, 451, 478]}, "(0, ζ, 0)": {"ζ = 0": [0, 0, 0, 53, 135, 181, 199, 209, 247, 265, 288, 319, 327, 386, 387, 412, 486, 524], "ζ = 1/4*": [20, 34, 68, 80, 124, 177, 201, 203, 255, 272, 274, 319, 323, 387, 388, 413, 483, 524], "ζ = 1/2*": [43, 68, 95, 104, 131, 164, 182, 189, 263, 272, 284, 318, 319, 387, 390, 416, 472, 517], "ζ = 3/4*": [66, 85, 100, 108, 119, 146, 163, 174, 255, 293, 308, 320, 321, 387, 394, 418, 457, 496], "ζ = 1": [64, 79, 82, 111, 129, 136, 165, 166, 248, 295, 320, 323, 326, 387, 401, 419, 451, 478]}, "(0, 0, ζ)": {"ζ = 0": [0, 0, 0, 53, 140, 177, 181, 209, 247, 265, 287, 319, 356, 387, 400, 412, 486, 509], "ζ = 1/8*": [36, 36, 71, 87, 167, 168, 177, 207, 253, 256, 281, 326, 354, 391, 399, 406, 483, 504], "ζ = 1/4*": [70, 76, 104, 147, 167, 169, 201, 223, 234, 244, 286, 337, 349, 392, 397, 398, 474, 489], "ζ = 3/8*": [95, 119, 132, 134, 163, 192, 203, 213, 234, 280, 302, 340, 344, 379, 394, 394, 465, 471], "ζ = 1/2": [98, 144, 145, 157, 164, 165, 186, 191, 269, 301, 309, 340, 347, 374, 379, 392, 460, 465]}}, "density_of_states": {"bin_width_cm-1": 40, "percent_of_modes": [0, 3, 11, 13, 14, 5, 8, 8, 11, 9, 7, 7, 4, 0]}, "mean_frequency_cm-1": 264, "mean_frequency_by_element_cm-1": {"Mn": 202, "V": 258, "F": 281}, "debye_temperature_of_the_mean_frequency_K": 507, "widest_gap_cm-1": 0, "zero_point_energy_meV_per_atom": 49.1, "vibrational_free_energy_meV_per_atom": {"50 K": 49, "100 K": 47, "200 K": 35, "298 K": 14, "600 K": -89, "1000 K": -283}, "vibrational_entropy_J_per_K_mol_atoms": {"50 K": 1.6, "100 K": 6.3, "200 K": 16.2, "298 K": 24.2, "600 K": 40.2, "1000 K": 52.7}, "isochoric_heat_capacity_J_per_K_mol_atoms": {"50 K": 3.8, "100 K": 10.3, "200 K": 18.3, "298 K": 21.4, "600 K": 24.0, "1000 K": 24.6}, "isochoric_specific_heat_at_298_K_J_per_g_K": 0.706, "mean_on_site_force_constant_N_per_m": {"Mn": 165, "V": 244, "F": 107}, "rms_displacement_along_one_axis_at_298_K_Å": {"Mn": 0.091, "V": 0.082, "F": 0.115}, "rms_displacement_along_one_axis_at_0_K_Å": {"Mn": 0.045, "V": 0.042, "F": 0.065}, "rms_displacement_by_axis_at_298_K_Å": {"Mn": {"a": 0.087, "b": 0.104, "c": 0.08}, "V": {"a": 0.088, "b": 0.082, "c": 0.073}, "F": {"a": 0.123, "b": 0.122, "c": 0.097}}}, "structure": {"cell": {"a": 6.849, "b": 6.861, "c": 3.286}, "sites": [["Mn", "2a", 0, 0, 0], ["V", "2c", 0.5, 0, 0.5], ["F", "4g", 0.3085, 0, 0], ["F", "4j", 0, 0.1967, 0.5]], "relaxed_in": "r²SCAN+U (U = 1.7 eV on Mn and 1 eV on V)", "starting_structure": "a calculated one from the Alexandria database"}, "ground_state": {"method": "r²SCAN+U", "program": "dft", "energy_above_hull_meV_per_atom": 3, "magnetic_order": "ferrimagnetic"}, "notes_on_the_results": {"notes": ["For the interpolation, each force constant, apart from the dipoles' part, which is summed by Ewald's method, is shared among its pair's periodic images, with weights that fall as the seventh power of their distance, and the shares are then adjusted to meet Born and Huang's conditions of rotational invariance and zero stress. That leaves the modes at the superlattice's own wavevectors as they were calculated.", "The zone's boundary is listed only where a wave doubles the cell. The softest mode there has 51% of its kinetic energy on F and 49% on Mn, and moves the atoms mostly along b.", "The spectrum has no gap wider than 6 cm⁻¹.", "The dispersion's lines are in the reciprocal axes of the conventional cell, and run from Γ up to the wave that doubles the primitive cell. A point with * is interpolated, which is least sure for the lowest branches, and can make a real mode imaginary, or an imaginary one real. At ζ = 0 the longitudinal modes have their shift for that direction."]}, "run_times": {"this_property": ["r²SCAN+U single point (6 atoms, 432 k-points, spin-polarised): 17 s on 4 vCPUs (AMD EPYC).", "r²SCAN+U single point, 43 runs (spin-polarised): from 11 s (6 atoms, 432 k-points) to 75 s (24 atoms, 108 k-points) on 16 vCPUs, summing to 20 min.", "PBEsol+U single point, 2 runs (6 atoms, spin-polarised): 7 s (128 k-points) and 13 s (512 k-points) on 4 vCPUs (AMD EPYC).", "PBEsol+U relaxation (6 atoms, 128 k-points, spin-polarised, 6 steps): 11 s on 4 vCPUs (AMD EPYC).", "PBEsol+U single point with band energies, 2 runs (6 atoms, 512 k-points, spin-polarised): 8 s (bands at 12 k-points) and 15 s (bands at 142 k-points) on 4 vCPUs (AMD EPYC).", "PBEsol+U DFPT permittivity and Born charges with their ground state (6 atoms, 180 k-points, further k-points of its own for the field's response, spin-polarised): 35 s on 4 vCPUs (AMD EPYC).", "phonopy, phonon spectrum and thermal properties from given force constants (6 atoms): 2 s on 4 vCPUs (AMD EPYC).", "phonopy, phonon spectrum and thermal properties from given force constants (6 atoms): 4 s on 1 vCPU (Intel Xeon).", "phonopy, phonon density of states from given force constants (6 atoms): 1 s on 1 vCPU (Intel Xeon).", "phonopy, phonon dispersion from given force constants (6 atoms): 1 s on 1 vCPU (Intel Xeon).", "Together these used 5.6 vCPU-hours."]}}